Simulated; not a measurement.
{"formula": "SrMn3P2", "space_group": "C2/m", "property": "plasma frequency and Fermi velocity", "method": {"name": "r²SCAN", "program": "The DFT code and BoltzTraP2 26.3.1", "known_error": "In our tests on 28 metals, its plasma frequencies missed the measured ones by 13% in the median and were mostly too high, most of all in the magnets Fe and FeSn, at 1.7 and 2.6 times the measured."}, "notes": ["BoltzTraP2 interpolated the bands from 349 irreducible k-points. The sums over the Fermi surface are at 300 K, without spin–orbit coupling. The plasma frequency is Drude's, unscreened. All electrons are taken to have one mean free path λ, which isn't calculated. Correlations that make electrons heavier are left out.", "These are the figures of the magnetic order that is given, and can change much with that order.", "The remaining notes are on the crystal's structure and ground state.", "r²SCAN can give a metal moments that are too large, or that the real one lacks, and can choose the wrong order.", "r²SCAN's large moments on Mn made several metals' volumes over 5% too large in our tests."], "caution": "Some of these results are doubtful; see the notes after them.", "structure": {"cell": {"a": 15.38, "b": 3.851, "c": 8.391, "beta": 117.41}, "sites": [["Sr", "4i", 0.1367, 0, 0.0765], ["Mn", "4i", 0.0415, 0, 0.394], ["Mn", "4i", 0.3175, 0, 0.5443], ["Mn", "4i", 0.4057, 0, 0.3406], ["P", "4i", 0.2004, 0, 0.6629], ["P", "4i", 0.4821, 0, 0.7846]], "relaxed_in": "r²SCAN", "starting_structure": "a calculated one from the Alexandria database"}, "values": {"plasma_frequency_eV": 1.58, "rms_fermi_velocity_1e5_m_per_s": 2.45, "resistivity_times_mean_free_path_1e-16_ohm_m2": 50.4, "lowest_plasma_frequency_eV": 0.41, "highest_plasma_frequency_eV": 2.63, "resistivity_times_mean_free_path_along_best_axis_1e-16_ohm_m2": 18.6, "resistivity_times_mean_free_path_along_worst_axis_1e-16_ohm_m2": 563}, "ground_state": {"method": "r²SCAN", "program": "dft", "energy_above_hull_meV_per_atom": 127, "magnetic_order": "antiferromagnetic"}, "notes_on_the_results": {"notes": ["The plasma frequency is 2.63 eV along b, 0.68 at 2° from a and 0.41 at 2° from the normal to the ab plane, with a root mean square of 1.58. On their own k-mesh, these sums have 0.30 states per eV and atom at the Fermi level.", "The resistivity times λ is 18.6 × 10⁻¹⁶ Ω m² along b, 258 at 3° from a and 563 at 3° from the normal to the ab plane, with a harmonic mean of 50.4.", "Its free electrons move almost only along one direction. Such a metal often opens a gap by a Peierls distortion, which needs a larger cell or less symmetry than the relaxation allows."]}, "run_times": {"this_property": ["r²SCAN single point with band energies, 5 runs (24 atoms, 216 k-points, spin-polarised): from 80 s (bands at 55 k-points) to 2.8 min (bands at 320 k-points) on 16 vCPUs (AMD EPYC), summing to 10 min.", "BoltzTraP2, band interpolation and Boltzmann transport, 3 runs (24 atoms, 16 bands): from 3 s (55 irreducible k-points) to 4 s (349 irreducible k-points) on 4 vCPUs (AMD EPYC), summing to 11 s.", "Together these used 2.8 vCPU-hours."]}}